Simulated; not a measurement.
{"formula": "ScOsB2", "space_group": "Pnma", "property": "relaxed structure and formation energy", "method": {"name": "r²SCAN", "program": "dft", "known_error": "On alloys and other crystals with few anions or none in our tests, it missed measured formation enthalpies by 0.05 eV per atom and volumes by 1.5% on average. Its competing phases and elements may have used one too. Put on one zero, their energies agreed within 0.13 meV per atom in nine of ten, but about one magnetic run in fifty ended in another state."}, "notes": ["A learned potential took the relaxation's first steps, and DFT finished it. No distortion of lower symmetry was looked for, except any that an order of spins or orbitals brings, so the crystal may be unstable against one.", "The values with spin–orbit coupling rest on a further run, with no atom moved. All the others leave it out.", "The hull is built from a list of measured and predicted phases of these elements, in the same method. Most of those were relaxed by a learned potential and then loosely by DFT, which in a few left the potential's cell as it was.", "In our tests the cohesive energies of 22 transition metals missed by 0.4 eV per atom on average, and a compound carries its elements' errors in proportion.", "The states at the Fermi level are averaged over about 0.1 eV.", "The formation energy is relative to hcp Sc (ferromagnetic in r²SCAN, unlike the real metal; the moments lower it by about 40 meV per atom), hcp Os and α-rhombohedral B.", "Our list of phases has no other structure of this formula, so none was compared."], "values": {"formation_energy_eV_per_atom": -0.738, "energy_above_hull_meV_per_atom": 0, "cohesive_energy_eV_per_atom": 6.87, "band_gap_eV": 0.0, "states_at_fermi_level_per_eV_per_atom": 0.32, "unenhanced_sommerfeld_coefficient_mJ_per_K2_per_mol_of_atoms": 0.74, "density_g_per_cm3": 9.47, "volume_Å3_per_atom": 11.26, "magnetic_order": "none", "formation_energy_with_spin_orbit_eV_per_atom": -0.734, "band_gap_with_spin_orbit_eV": 0.0, "states_at_fermi_level_with_spin_orbit_per_eV_per_atom": 0.28, "dimensions_of_bonding": 3, "is_polar": false, "nearest_neighbours_Å": {"B–B": 1.75, "Os–B": 2.17, "Sc–B": 2.48}, "neighbours": {"Sc": "8 B at 2.48 to 2.81 Å, 7 Os at 2.86 to 3.27 Å and 4 Sc (2 at 2.98 and 2 at 3.34 Å)", "Os": "6 B (2 at 2.17 and 4 at 2.21 Å), 7 Sc at 2.86 to 3.27 Å and 2 Os at 2.95 Å", "B": "2 B at 1.75 and 1.89 Å (116° apart), 3 Os (1 at 2.17 and 2 at 2.21 Å) and 4 Sc at 2.48 to 2.81 Å"}, "lowest_mixture_of_other_formulas": [{"formula": "Sc2OsB6", "space_group": "Pbam", "share_of_atoms": 0.75, "formation_energy_eV_per_atom": -0.815, "structure_is_from": "OQMD"}, {"formula": "ScOs2", "space_group": "P6_3/mmc", "share_of_atoms": 0.25, "formation_energy_eV_per_atom": -0.421, "structure_is_from": "the Materials Project"}], "energy_above_that_mixture_meV_per_atom": -22}, "measured": ["Measured: band gap 0 eV (B2LuRu type, a metal, no gap)."], "structure": {"cell": {"a": 5.641, "b": 5.181, "c": 6.164}, "sites": [["Sc", "4c", 0.0106, 0.25, 0.1712], ["Os", "4c", 0.1775, 0.25, 0.6796], ["B", "8d", 0.1453, 0.5807, 0.4667]], "relaxed_in": "r²SCAN", "before_relaxation": {"source": "a calculated one from the Materials Project", "space_group": "Pnma", "cell": {"a": 5.654, "b": 5.184, "c": 6.173}, "sites": [["Sc", "4c", 0.0106, 0.25, 0.1709], ["Os", "4c", 0.1772, 0.25, 0.6793], ["B", "8d", 0.1452, 0.5808, 0.4666]]}}, "notes_on_the_results": {"notes": ["The relaxed crystal is itself among the listed phases, one from the Materials Project, and the Materials Project or the COD lists a sample in its space group.", "No lower state came from starting with parallel or opposed spins."]}, "run_times": {"relaxation_and_ground_state": ["r²SCAN single point, 4 runs (16 atoms): from 13 s (54 k-points, spin-polarised) to 18 s (240 k-points, light settings) on 4 vCPUs (AMD EPYC), summing to 61 s.", "r²SCAN single point, 9 runs: from 9 s (16 atoms, 504 k-points) to 25 s (32 atoms, 120 k-points, spin-polarised, light settings) on 16 vCPUs (AMD EPYC), summing to 2.0 min.", "r²SCAN relaxation (16 atoms, 216 k-points, 6 steps): 12 s on 16 vCPUs (AMD EPYC).", "r²SCAN single point with band energies (16 atoms, 240 k-points, bands at 225 k-points): 12 s on 16 vCPUs (AMD EPYC).", "r²SCAN single point with density of states (16 atoms, 108 k-points, 864-point k-mesh for the density of states): 9 s on 16 vCPUs (AMD EPYC).", "r²SCAN+SOC single point with density of states (16 atoms, 108 k-points, 864-point k-mesh for the density of states): 32 s on 16 vCPUs (AMD EPYC).", "Together these used 53 vCPU-minutes."]}}